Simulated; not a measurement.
{"material": "amorphous SiO₂/largely crystalline HfO₂ with an oxide layer of Ga, at 3.6×10¹⁴ cations/cm²", "family": "thinner and thicker dipole layers between amorphous silica and largely crystalline hafnia", "design": {"dopant": "Ga", "codopant": null, "share": 50, "cations": 4}, "added_cations_1e14_per_cm2": {"Ga": 3.63}, "method": "Learned potentials made this structure. NEP89 quenched the two films, and PET-MAD relaxed them, and then, with every mass set to 25 u, melted the middle of the stack at 5000 K, held it at 3200 K for 4.5 ps, cooled it to 1400 K in 9 ps and then to 100 K, and relaxed it. r²SCAN at 500 eV (PAW, Γ point, dipole correction) then relaxed it for up to 12 steps, towards 0.12 eV/Å. Atoms tagged 0 stayed where the potentials put them, and those tagged 2 moved as one body. The undoped stacks' and crystalline oxides' values were calculated beforehand in the DFT code, with the same PAW files. A threshold shift is the vacuum step of a blank, which is the same stack with a layer of HfO₂, less this stack's. The blank's layer has as many cations as this one. What HSE06 adds to the blank is taken from a blank with eight. No cell was tested for whether bonds still join the silica to the hafnia.", "check_against_measurements": "At this dose the method failed its check. With La, Al and Y, mean shifts from the blank were 0.165 V off, where predicting no shift gives 0.166, though the three came out in the measured order. From the stack with no layer, which wasn't the check's zero, they were 0.05 V off. The measured values were interpolated or scaled from other doses, and the other elements and quantities are unchecked at this one. No measured shift was compared for Ga.", "limits": "There is no silicon channel, gate metal or fixed charge, and the layer was put at the interface by hand. The potentials have no explicit long-range electrostatics. PET-MAD's energies favour large dipoles more than r²SCAN's do, so it probably exaggerates differences between layers. The slab's free faces can set its gap. The melt's height is fixed by an assumed volume for each oxide, which the added thickness mostly repeats.", "note": "This is one small glass. Its step scatters from glass to glass by 0.6 to 1.2 V, depending on the layer, so only the mean of many is a prediction. A state's shares are as the DFT code divides it among the atoms, and another division would give other shares.", "zero_of_the_shifts": "The blank only adds HfO₂ to HfO₂, which should shift nothing, yet its vacuum step lies 0.21 ± 0.05 V from that of the stack with no layer, for an unknown cause. So the zero of these shifts is unsure by about that much, and those from the blank were mostly more negative than the measured ones.", "threshold_shift_of_all_cells_V": {"mean": 0.1, "standard_error": 0.074, "cells": 126, "mean_from_the_stack_with_no_layer": 0.311}, "r2SCAN": {"vacuum_step_hafnia_less_silica_eV": -1.613, "slab_gap_eV": 4.32, "highest_filled_state_shares": {"Si": 0.0, "O": 0.95, "Hf": 0.05, "Ga": 0.0}, "lowest_empty_state_shares": {"Si": 0.04, "O": 0.52, "Hf": 0.2, "Ga": 0.25}, "threshold_shift_V": 0.054, "largest_force_left_eV_per_angstrom": 0.108, "dopants": {"Ga": {"effective_coordination_number": 3.57, "oxygen_bond_angstrom": 1.82, "share_of_its_oxygens_on_Si": 0.69, "share_of_its_oxygens_on_Hf": 0.31}}, "Si_O_Si_bridges": 42, "oxygens_on_one_Si": 12, "O_O_bonds": 0}, "structure_from_the_learned_potentials": {"cell_angstrom": [10.5, 10.5, 28.0], "elements": "Si O Si O Si O Si Si O O O Si O Si O O O Si O O O O Si O Si O O O O Si O O O O O O Si Si Si Si Si O O O O O Si O O O O O O O O O Si O O O Si Si O O O Si O Si O O Si Si O O Hf Hf O O Hf O Hf O O O O Hf Hf O Hf O Hf O O Hf O O O O O Hf O Hf O O O O Hf O O O O Hf O O Hf O O Hf Hf O O Hf O Hf Hf O Hf O O O Hf O O O Hf O O O O O O Hf Hf O O O Ga Ga Ga O O O Ga O", "tags": "0101000011111101111111011001100100101110100001111000001000010100110100101212211221211221122211122111212111112212111122111222121212212212221212221111111111", "positions_angstrom": [[3.743, 9.258, 7.48], [4.914, 3.99, 11.266], [0.996, 9.025, 6.638], [3.817, 1.688, 11.129], [5.669, 6.847, 7.646], [3.729, 0.395, 7.693], [1.188, 6.043, 6.319], [9.689, 3.949, 6.088], [9.226, 10.476, 10.536], [1.084, 4.816, 14.76], [8.154, 7.006, 13.726], [8.794, 1.197, 9.548], [1.836, 6.855, 10.069], [1.726, 5.302, 10.593], [6.398, 7.084, 9.071], [5.65, 8.212, 14.853], [6.663, 2.917, 16.895], [8.264, 8.084, 12.525], [0.291, 4.704, 10.135], [0.414, 0.366, 12.628], [5.465, 6.015, 12.96], [0.638, 1.157, 15.124], [3.985, 4.706, 6.44], [9.787, 8.586, 12.333], [3.927, 0.754, 12.469], [5.349, 4.508, 5.515], [6.988, 3.467, 7.348], [9.018, 2.619, 10.257], [4.176, 9.666, 12.266], [10.188, 5.199, 8.753], [9.614, 4.097, 7.715], [1.846, 9.342, 14.39], [8.946, 6.193, 9.038], [3.477, 3.138, 6.679], [3.46, 4.376, 13.573], [4.702, 2.614, 8.761], [4.882, 4.539, 12.813], [10.391, 9.837, 11.505], [4.021, 3.078, 10.245], [4.295, 1.884, 7.376], [6.526, 2.078, 13.296], [2.595, 9.152, 6.331], [4.532, 5.652, 7.691], [8.241, 4.316, 5.382], [0.747, 9.041, 8.249], [2.759, 4.116, 10.044], [2.166, 5.355, 13.692], [7.871, 7.459, 11.097], [2.697, 6.84, 14.1], [8.18, 1.117, 6.344], [0.695, 7.567, 5.972], [9.844, 1.242, 8.353], [0.072, 10.287, 6.15], [0.232, 5.026, 5.501], [1.207, 9.321, 10.695], [2.716, 5.594, 5.915], [6.854, 4.629, 6.197], [5.634, 1.477, 6.564], [7.288, 1.22, 8.755], [7.745, 2.103, 14.347], [9.772, 1.103, 6.702], [1.362, 0.354, 13.949], [5.046, 8.304, 7.143], [3.22, 8.6, 8.873], [7.158, 5.027, 10.559], [7.611, 6.428, 9.927], [6.85, 6.189, 6.707], [1.718, 8.392, 9.473], [0.929, 5.877, 7.93], [10.278, 2.436, 5.904], [2.174, 7.953, 15.155], [7.044, 1.832, 7.259], [1.041, 3.131, 17.157], [3.027, 3.096, 20.605], [5.413, 1.346, 17.467], [1.778, 6.588, 22.191], [5.881, 4.843, 22.615], [9.345, 10.018, 17.032], [2.781, 10.042, 18.466], [0.632, 4.839, 22.618], [1.779, 3.091, 22.191], [4.177, 1.338, 19.024], [8.276, 3.09, 20.606], [6.932, 1.329, 18.829], [9.119, 3.645, 16.556], [9.69, 8.338, 21.087], [7.028, 3.091, 22.192], [1.821, 5.309, 17.873], [2.633, 3.177, 18.436], [0.634, 8.339, 22.612], [4.441, 8.343, 21.087], [5.556, 10.092, 20.802], [4.101, 4.819, 18.955], [5.404, 4.642, 17.264], [6.548, 10.242, 16.883], [0.634, 1.341, 22.614], [8.275, 6.594, 20.605], [9.467, 1.501, 18.759], [6.704, 5.194, 15.607], [5.234, 8.597, 16.859], [3.075, 4.844, 22.564], [8.145, 6.5, 18.562], [0.304, 6.587, 20.802], [4.09, 3.05, 17.034], [4.266, 8.487, 18.894], [0.845, 7.316, 15.852], [7.918, 10.008, 18.413], [9.306, 8.323, 19.019], [0.306, 3.091, 20.801], [3.025, 10.09, 20.604], [1.325, 9.974, 17.053], [9.691, 4.839, 21.088], [1.735, 1.319, 18.625], [6.889, 4.869, 18.563], [0.298, 1.198, 17.087], [1.612, 5.389, 12.185], [8.326, 1.344, 22.563], [1.777, 10.089, 22.189], [0.088, 8.382, 17.396], [1.64, 8.157, 18.71], [2.723, 1.12, 13.46], [9.691, 1.341, 21.088], [5.883, 1.341, 22.617], [7.027, 6.592, 22.19], [8.191, 3.104, 18.49], [3.076, 8.341, 22.562], [3.129, 6.737, 18.413], [3.075, 1.343, 22.557], [6.933, 8.097, 18.074], [8.322, 4.842, 22.56], [4.441, 4.842, 21.088], [9.416, 4.747, 19.003], [8.326, 8.342, 22.564], [8.275, 10.092, 20.606], [0.296, 4.978, 16.557], [5.555, 3.091, 20.803], [3.026, 6.591, 20.605], [5.884, 8.344, 22.614], [4.849, 6.514, 17.162], [0.302, 10.09, 20.802], [7.285, 9.35, 12.78], [4.443, 1.341, 21.086], [7.029, 10.091, 22.192], [5.554, 6.593, 20.8], [5.34, 0.931, 13.488], [9.45, 6.538, 17.089], [6.521, 6.556, 14.337], [7.668, 3.566, 15.42], [5.608, 9.333, 13.337], [4.093, 10.358, 16.925], [3.179, 8.045, 16.442], [6.881, 2.012, 11.746], [7.544, 3.373, 10.812], [5.827, 3.506, 13.649]]}, "structure_after_r2SCAN": {"cell_angstrom": [10.5, 10.5, 28.0], "elements": "Si O Si O Si O Si Si O O O Si O Si O O O Si O O O O Si O Si O O O O Si O O O O O O Si Si Si Si Si O O O O O Si O O O O O O O O O Si O O O Si Si O O O Si O Si O O Si Si O O Hf Hf O O Hf O Hf O O O O Hf Hf O Hf O Hf O O Hf O O O O O Hf O Hf O O O O Hf O O O O Hf O O Hf O O Hf Hf O O Hf O Hf Hf O Hf O O O Hf O O O Hf O O O O O O Hf Hf O O O Ga Ga Ga O O O Ga O", "tags": "0101000011111101111111011001100100101110100001111000001000010100110100101212211221211221122211122111212111112212111122111222121212212212221212221111111111", "positions_angstrom": [[3.743, 9.258, 7.48], [4.843, 4.224, 11.174], [0.996, 9.025, 6.638], [3.738, 1.918, 11.13], [5.669, 6.847, 7.646], [3.729, 0.395, 7.693], [1.188, 6.043, 6.319], [9.689, 3.949, 6.088], [9.196, 10.55, 10.524], [1.065, 5.096, 14.684], [8.071, 7.252, 13.639], [8.774, 1.254, 9.529], [1.774, 6.922, 10.065], [1.728, 5.355, 10.524], [6.398, 7.084, 9.071], [5.548, 8.514, 14.739], [6.449, 3.279, 16.7], [8.247, 8.329, 12.449], [0.286, 4.726, 10.143], [0.448, 0.672, 12.436], [5.42, 6.346, 12.763], [0.46, 1.507, 14.941], [3.985, 4.706, 6.44], [9.776, 8.861, 12.44], [3.852, 1.027, 12.48], [5.349, 4.508, 5.515], [6.988, 3.467, 7.348], [9.016, 2.701, 10.187], [4.07, 9.945, 12.246], [10.188, 5.199, 8.753], [9.614, 4.097, 7.715], [1.678, 9.65, 14.257], [8.946, 6.193, 9.038], [3.477, 3.138, 6.679], [3.562, 4.709, 13.64], [4.702, 2.614, 8.761], [4.886, 4.846, 12.693], [10.403, 10.001, 11.478], [4.003, 3.224, 10.176], [4.295, 1.884, 7.376], [6.5, 2.318, 13.188], [2.595, 9.152, 6.331], [4.532, 5.652, 7.691], [8.241, 4.316, 5.382], [0.747, 9.041, 8.249], [2.748, 4.227, 9.866], [2.178, 5.584, 13.632], [8.016, 7.704, 10.977], [2.545, 7.15, 13.913], [8.18, 1.117, 6.344], [0.695, 7.567, 5.972], [9.844, 1.242, 8.353], [0.072, 10.287, 6.15], [0.232, 5.026, 5.501], [1.189, 9.396, 10.686], [2.716, 5.594, 5.915], [6.854, 4.629, 6.197], [5.634, 1.477, 6.564], [7.288, 1.22, 8.755], [7.692, 2.354, 14.26], [9.772, 1.103, 6.702], [1.266, 0.682, 13.841], [5.046, 8.304, 7.143], [3.22, 8.6, 8.873], [7.27, 5.22, 10.788], [7.656, 6.547, 9.951], [6.85, 6.189, 6.707], [1.71, 8.45, 9.482], [0.929, 5.877, 7.93], [10.278, 2.436, 5.904], [2.002, 8.244, 14.981], [7.044, 1.832, 7.259], [0.82, 3.503, 16.999], [2.791, 3.488, 20.413], [5.186, 1.719, 17.279], [1.542, 6.98, 22.0], [5.646, 5.234, 22.424], [9.133, 10.396, 16.827], [2.548, 10.417, 18.278], [0.396, 5.231, 22.426], [1.543, 3.482, 22.0], [3.938, 1.738, 18.831], [8.041, 3.481, 20.414], [6.693, 1.722, 18.646], [8.913, 4.026, 16.375], [9.454, 8.73, 20.896], [6.793, 3.482, 22.0], [1.601, 5.682, 17.721], [2.426, 3.543, 18.25], [0.398, 8.731, 22.42], [4.205, 8.734, 20.895], [5.32, 10.484, 20.61], [3.884, 5.187, 18.768], [5.195, 5.01, 17.078], [6.339, 10.622, 16.702], [0.398, 1.732, 22.423], [8.04, 6.985, 20.413], [9.226, 1.866, 18.564], [6.514, 5.538, 15.462], [5.043, 8.964, 16.712], [2.839, 5.236, 22.372], [7.918, 6.889, 18.374], [0.068, 6.979, 20.61], [3.869, 3.422, 16.843], [4.039, 8.865, 18.713], [0.664, 7.621, 15.68], [7.716, 10.418, 18.216], [9.102, 8.713, 18.819], [0.07, 3.482, 20.61], [2.789, 10.482, 20.412], [1.112, 10.34, 16.863], [9.455, 5.23, 20.897], [1.502, 1.688, 18.437], [6.675, 5.241, 18.382], [0.082, 1.568, 16.9], [1.707, 5.383, 12.115], [8.09, 1.736, 22.371], [1.541, 10.481, 21.997], [-0.127, 8.749, 17.19], [1.423, 8.52, 18.5], [2.679, 1.427, 13.49], [9.455, 1.733, 20.896], [5.647, 1.732, 22.425], [6.791, 6.983, 21.999], [7.977, 3.496, 18.294], [2.84, 8.732, 22.37], [2.923, 7.103, 18.231], [2.839, 1.734, 22.365], [6.721, 8.499, 17.933], [8.087, 5.234, 22.368], [4.205, 5.234, 20.896], [9.199, 5.136, 18.809], [8.09, 8.733, 22.372], [8.039, 10.484, 20.414], [0.106, 5.354, 16.393], [5.319, 3.483, 20.611], [2.79, 6.983, 20.413], [5.648, 8.735, 22.423], [4.693, 6.89, 17.03], [0.066, 10.481, 20.61], [7.204, 9.562, 12.619], [4.207, 1.732, 20.894], [6.793, 10.483, 22.001], [5.319, 6.984, 20.609], [5.278, 1.231, 13.444], [9.227, 6.921, 16.903], [6.402, 6.885, 14.204], [7.462, 3.894, 15.233], [5.547, 9.588, 13.214], [3.875, 10.711, 16.758], [3.001, 8.355, 16.264], [6.808, 2.191, 11.635], [7.609, 3.531, 10.78], [5.917, 3.83, 13.474]]}, "run_times": ["melt and quench of 2 cells with the learned potential PET-MAD, 64 runs (154 atoms): 1,950 to 4,652 s each on 4 vCPUs (AMD EPYC, Intel Xeon).", "r²SCAN relaxation, 128 runs (154 atoms): 86 to 663 s each on 16 vCPUs (AMD EPYC, Intel Xeon).", "HSE06 single point, 4 runs (154 atoms): 330 to 685 s each on 16 vCPUs (AMD EPYC, Intel Xeon)."]}